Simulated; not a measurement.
{"formula": "Mg2CdZnSe4", "space_group": "I-42m", "property": "dielectric response", "method": {"name": "r²SCAN perturbation theory for the field, and r²SCAN+rVV10 finite displacements for the vibrations, at 0 K", "program": "dft", "known_error": "In our tests against measurements, in r²SCAN, electronic permittivities of main-group and closed-shell compounds were typically 4% too high (65 crystals), and static ones under 20 were 4% off (85, mostly measured at room temperature)."}, "notes": ["The indices and the reflectance, at normal incidence, hold well below the gap and above the vibrations, and the polarisability is by Clausius and Mossotti's relation. A single permittivity is a mean over directions, and the single index and the reflectance follow from the mean electronic permittivity. The principal indices are listed lowest first, and the birefringence is their spread.", "Tensors have x along a and y in the plane of a and b, and a Born tensor is that of the atom at its site's listed position, with a row for each direction of the field.", "The listed frequencies are harmonic, at Γ and transverse, with each degenerate set given once. Stability away from Γ wasn't calculated.", "The static permittivity is for a cell that keeps its shape, so it leaves out any part from a piezoelectric strain.", "The remaining notes are on the crystal's structure and ground state.", "The gap in r²SCAN+rVV10 is typically 20 to 30% too narrow, by our tests."], "values": {"static_permittivity": 8.01, "electronic_permittivity": 5.22, "ionic_permittivity": 2.79, "refractive_index": 2.28, "principal_refractive_indices": [2.262, 2.295, 2.295], "birefringence": 0.033, "reflectance_below_the_gap": 0.153, "electronic_polarisability_Å3_per_formula_unit": 28.6, "static_permittivity_tensor": [[8.07, 0, 0], [0, 8.07, 0], [0, 0, 7.88]], "electronic_permittivity_tensor": [[5.27, 0, 0], [0, 5.27, 0], [0, 0, 5.12]], "born_charges_e": [{"site": "Mg", "mean": 1.91, "tensor": [[1.82, -0.02, 0], [0.02, 1.82, 0], [0, 0, 2.08]]}, {"site": "Cd", "mean": 2.15, "tensor": [[2.28, 0, 0], [0, 2.28, 0], [0, 0, 1.9]]}, {"site": "Zn", "mean": 2.05, "tensor": [[2.11, 0, 0], [0, 2.11, 0], [0, 0, 1.93]]}, {"site": "Se", "mean": -2.0, "tensor": [[-2.01, -0.18, 0.05], [-0.18, -2.01, 0.05], [0.04, 0.04, -2.0]]}], "infrared_active_frequencies_cm-1": [63, 63, 93, 170, 174, 196, 211, 283, 288, 296], "permittivity_that_each_adds": [0.13, 0.02, 0.0, 0.36, 0.41, 0.64, 0.09, 0.73, 0.01, 0.4], "other_optical_frequencies_cm-1": [100, 165, 169, 182, 277], "highest_polar_longitudinal_frequency_cm-1": 334}, "structure": {"cell": {"a": 5.917, "c": 11.71}, "sites": [["Mg", "4d", 0, 0.5, 0.25], ["Cd", "2a", 0, 0, 0], ["Zn", "2b", 0, 0, 0.5], ["Se", "8i", 0.2359, 0.2359, 0.3755]], "relaxed_in": "r²SCAN+rVV10", "starting_structure": "a calculated one from the Alexandria database"}, "ground_state": {"method": "r²SCAN+rVV10", "program": "dft", "energy_above_hull_meV_per_atom": 20, "magnetic_order": "none"}, "notes_on_the_results": {"notes": ["Of the 2.79 that the ions add to the mean permittivity, 0.73 comes from the vibration at 283 cm⁻¹ (kinetic energy 76% Mg and 24% Se), 0.64 from that at 196 cm⁻¹ (49% Zn and 49% Se) and 0.41 from that at 174 cm⁻¹ (50% Se, 32% Cd and 17% Zn). The lowest vibration that adds 0.1 or more is at 63 cm⁻¹ (53% Se, 31% Cd and 14% Mg), and adds 0.13. The polar vibrations' mean frequency, weighted by what each adds and taken over inverse squares, is 171 cm⁻¹.", "The lowest optical vibration's kinetic energy is 53% Se, 31% Cd and 14% Mg, and the highest one's 90% Mg."]}, "run_times": {"this_property": ["r²SCAN+rVV10 finite-difference Γ-point phonons with their ground state (8 atoms, 75 k-points): 2.7 min on 16 vCPUs (Intel Xeon).", "r²SCAN DFPT permittivity and Born charges with their ground state (8 atoms, 75 k-points, 144-point k-mesh for the field's response in a reduced basis): 6.7 min on 4 vCPUs (Intel Xeon).", "Together these used 69 vCPU-minutes."]}}